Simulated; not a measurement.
{"formula": "Y5ZrCu4", "space_group": "P4/mmm", "property": "plasma frequency and Fermi velocity", "method": {"name": "r²SCAN", "program": "The DFT code and BoltzTraP2 26.3.1", "known_error": "In our tests on 28 metals, its plasma frequencies missed the measured ones by 13% in the median and were mostly too high, most of all in the magnets Fe and FeSn, at 1.7 and 2.6 times the measured."}, "notes": ["BoltzTraP2 interpolated the bands from 6955 irreducible k-points. The sums over the Fermi surface are at 300 K, without spin–orbit coupling. The plasma frequency is Drude's, unscreened. All electrons are taken to have one mean free path λ, which isn't calculated. Correlations that make electrons heavier are left out.", "These are the figures of the magnetic order that is given, and can change much with that order."], "caution": "The crystal's structure or ground state is in some doubt; see the notes after the results.", "values": {"plasma_frequency_eV": 3.4, "rms_fermi_velocity_1e5_m_per_s": 4.03, "resistivity_times_mean_free_path_1e-16_ohm_m2": 17.9, "lowest_plasma_frequency_eV": 2.65, "highest_plasma_frequency_eV": 3.72, "resistivity_times_mean_free_path_along_best_axis_1e-16_ohm_m2": 15.1, "resistivity_times_mean_free_path_along_worst_axis_1e-16_ohm_m2": 28.9}, "structure": {"cell": {"a": 3.444, "c": 18.641}, "sites": [["Y", "1a", 0, 0, 0], ["Y", "2g", 0, 0, 0.1865], ["Y", "2g", 0, 0, 0.3737], ["Zr", "1d", 0.5, 0.5, 0.5], ["Cu", "2h", 0.5, 0.5, 0.0922], ["Cu", "2h", 0.5, 0.5, 0.2801]], "relaxed_in": "r²SCAN", "starting_structure": "a calculated one from the Alexandria database"}, "ground_state": {"method": "r²SCAN", "program": "dft", "energy_above_hull_meV_per_atom": 51, "magnetic_order": "antiferromagnetic"}, "notes_on_the_results": {"notes": ["The plasma frequency is 3.72 eV in the ab plane and 2.65 along c, with a root mean square of 3.40. On their own k-mesh, these sums have 0.61 states per eV and atom at the Fermi level.", "The resistivity times λ is 15.1 × 10⁻¹⁶ Ω m² in the ab plane and 28.9 along c, with a harmonic mean of 17.9.", "The remaining notes are on the crystal's structure and ground state.", "Only some starts reach its moments, and DFT often gives such a metal moments that the real one lacks, so this one's may not be real."]}, "run_times": {"this_property": ["r²SCAN single point with band energies, 51 runs (20 atoms, 200 k-points, spin-polarised): from 40 s (bands at 30 k-points) to 2.3 min (bands at 303 k-points) on 16 vCPUs (AMD EPYC), summing to 89 min.", "BoltzTraP2, band interpolation and Boltzmann transport, 6 runs (20 atoms, 32 bands): from 7 s (30 irreducible k-points) to 99 s (2,436 irreducible k-points) on 4 vCPUs (AMD EPYC), summing to 2.5 min.", "BoltzTraP2, band interpolation and Boltzmann transport (20 atoms, 32 bands, 6,955 irreducible k-points): 4.9 min on 32 vCPUs (AMD EPYC).", "Together these used 26 vCPU-hours."]}}